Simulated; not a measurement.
{"property": "hyperfine couplings of a paramagnetic defect, as ESR and ENDOR would see them", "host": "4H-SiC", "formula": "SiC", "defect": "Cl on a site of C next to an interstitial F", "symbol": "Cl_C–F_i", "charge": -1, "spin_S": "1/2", "lies_on": "the hexagonal site of C", "method": "Every coupling is calculated by DFT, and not measured, in the plane-wave PAW program VASP 6.6.1 (a patched build), with the tensors as in Szász, Hornos, Marsman and Gali (Phys. Rev. B 88, 075202). Each is under its method's name: the screened hybrid HSE06; DD-PBE0, an unscreened hybrid with a share of 1/ε∞ = 0.151 of exact exchange (with ε∞ from r²SCAN in our DFT code); the meta-GGA r²SCAN; or the GGA PBEsol. With less exact exchange a trapped carrier tends to spread further. The cell has 160 sites, on r²SCAN's lattice from our DFT code, with the Γ point alone, a cutoff of 400 eV and the PAW files C, Cl_GW, F and Si_GW. The starting structure and the spin came from an earlier search over sites, shapes and spins, in r²SCAN and HSE06 in our DFT code. HSE06 relaxed it at that spin, aiming at forces under 0.05 eV/Å. Each method was then made self-consistent at that one structure and spin, from HSE06's orbitals. To show the one k-point's error, which is probably smaller in the hybrids, PBEsol was also run on a 2×2×2 Monkhorst–Pack mesh. The contact term includes VASP's perturbative term for the core's polarisation at C and F, which VASP finds with a GGA's potential in every method. It leaves out the frozen core's polarisation at Cl and Si. The calculation is scalar-relativistic, with no spin–orbit coupling, and so has no g shift and no orbital term. It has no vibrations either. Nuclear spins, moments and abundances are from EasySpin's table, after Stone (IAEA INDC(NDS)-0658 and 0650).", "lab_check": "For nuclei other than transition-metal guests' own, the method passed its check against 73 measured couplings of 45 centres: HSE06's median error in a coupling's size was 7%, with 65 within 30%. DD-PBE0's was 7%, r²SCAN's 10% and PBEsol's 19%. HSE06's median error in 16 measured quadrupole couplings' sizes was 8%, and 58 of 71 centres had the point group of their source's model. Signs weren't checked, and many of the measured values were read from abstracts or from others' tables. Another 8 measured centres have no finished calculation.", "known_error": "In tests in HSE06 on a few centres, the largest coupling of the atom with the most spin changed by up to 7% in a cell twice as large (5 centres, in SiC, AlN, Si₃N₄ and HfO₂), by up to 3% with a higher cutoff and finer grids (9 centres), and by under 1% when relaxed further (10). In the first two of those tests, weaker couplings changed by up to 11% and 6%. All of those were at the Γ point. For five more centres in smaller cells of InGaZnO₄, In₂O₃ and ZnO, three of them at a mean-value point, the higher cutoff and finer grids changed none by over 4%. In narrower gaps the spin reaches further, and the errors are larger: for Se⁺ in Si, in PBEsol, 512 sites on a mesh changed the nearest Si's coupling by about 20%, and a weaker one by over a factor of two. Each PAW file was tested on a few small radicals or free ions, against all-electron X2C in PySCF in the same functional, with the coupling's operator by our own code. Each isotope below has VASP's error in a for the worst test with s-like spin, and for the worst with pure p or d spin, whose a comes from polarisation alone, where there was such a test. Those errors are percentages of the all-electron HSE06 value, and a positive one lies on the side away from zero. With p or d spin, much of r²SCAN's and PBEsol's difference from HSE06 in a is this error in the core's treatment, so b and the atoms' spins compare the functionals more fairly. The field gradients weren't tested in that way. Quadrupole couplings of B, Zn, Ga, Ge and In may be somewhat off. Searching 61 defects again, with three times the random moves, found a lower state at 7 of their 183 stable charges (4%).", "definitions": "Couplings are for H = S·A·I, with the state's whole spin S, and include the sign of the isotope's magnetic moment. The isotropic part a is the contact term. The axial part b is half of the dipolar principal value of largest size, so an axial tensor has a + 2b along its axis and a − b across it. At g = 2, 28.0 MHz splits a line by 1 mT. Vzz is the electric field gradient's principal value of largest size, and η is |Vxx − Vyy|/|Vzz|. In the methods other than HSE06, b and Vzz are from the principal values whose axes lie nearest to HSE06's. An atom's spin is the net spin, in electrons, of all the space that is nearer to it than to any other atom, so a vacancy's is shared among its neighbours. The parts by angular momentum are those within its PAW sphere, which misses much of a diffuse orbital and can take in some of a neighbour's. Places are in Å from the defect's middle. They and the axes are in the Cartesian frame of the primitive cell below. A small v is a vacancy.", "structure_in_HSE06": {"in_words": "One Cl lies 0.30 Å from a 4-fold site of C, with 3 Si at 2.03 to 2.53 Å and 1 F at 2.20 Å. One F lies between the sites, with 3 Si at 1.77 to 2.07 Å and 1 Cl at 2.20 Å. Those two atoms are 2.20 Å apart. Of the host's other atoms, these have drawn together: Si–Si from 3.08 to 2.47 Å, Si–Si from 3.08 to 2.53 Å and Si–Si from 3.08 to 2.48 Å.", "atoms_as_element_x_y_z_spin": ["Cl -0.77 0.43 0.65 0.02", "F 0.77 -0.43 -0.65 0.00", "Si -0.47 0.28 -1.69 0.00", "Si -2.45 1.41 1.25 0.01", "Si 2.52 0.33 -1.42 0.00", "Si 0.98 -2.34 -1.43 0.01", "C 1.02 1.30 -2.16 0.00", "C 1.04 -2.43 0.49 0.02", "C 2.66 0.31 0.48 0.01", "C -0.61 -1.52 -2.16 0.00", "C 2.54 -1.47 -2.07 0.01", "Si -0.55 -2.00 1.30 0.32", "Si 1.59 1.55 1.35 0.02"]}, "spin_on_all_atoms_by_element": {"HSE06": {"C": 0.29, "Cl": 0.02, "F": 0.0, "Si": 0.68}, "DD-PBE0": {"C": 0.3, "Cl": 0.02, "F": 0.0, "Si": 0.68}, "r²SCAN": {"C": 0.29, "Cl": 0.02, "F": 0.0, "Si": 0.68}, "PBEsol": {"C": 0.32, "Cl": 0.02, "F": 0.0, "Si": 0.65}, "PBEsol on the mesh": {"C": 0.32, "Cl": 0.02, "F": 0.0, "Si": 0.65}}, "isotopes": {"³⁵Cl": {"I": "3/2", "γ/2π_MHz/T": 4.177, "Q_barn": -0.0817, "natural_abundance_percent": 75.78, "tests_on_radicals": {"with s-like spin": {"all_electron_a_in_HSE06_MHz": 75.1, "VASP's_error_percent": {"HSE06": 2, "r²SCAN": -10, "PBEsol": 9}}, "with pure p spin": {"all_electron_a_in_HSE06_MHz": -17.0, "VASP's_error_percent": {"HSE06": -28, "r²SCAN": 82, "PBEsol": -97}}, "VASP's_error_in_b_in_HSE06_percent": 0}}, "¹⁹F": {"I": "1/2", "γ/2π_MHz/T": 40.078, "natural_abundance_percent": 100.0, "tests_on_radicals": {"with s-like spin": {"all_electron_a_in_HSE06_MHz": 999, "VASP's_error_percent": {"HSE06": -1, "r²SCAN": 7, "PBEsol": 0}}, "with pure p spin": {"all_electron_a_in_HSE06_MHz": 153, "VASP's_error_percent": {"HSE06": 32, "r²SCAN": 205, "PBEsol": 59}}, "VASP's_error_in_b_in_HSE06_percent": 1}}, "²⁹Si": {"I": "1/2", "γ/2π_MHz/T": -8.465, "natural_abundance_percent": 4.6832, "tests_on_radicals": {"with s-like spin": {"all_electron_a_in_HSE06_MHz": -416, "VASP's_error_percent": {"HSE06": 1, "r²SCAN": -5, "PBEsol": 2}}, "with pure p spin": {"all_electron_a_in_HSE06_MHz": -145, "VASP's_error_percent": {"HSE06": 3, "r²SCAN": -15, "PBEsol": 8}}, "VASP's_error_in_b_in_HSE06_percent": -1}}, "¹³C": {"I": "1/2", "γ/2π_MHz/T": 10.708, "natural_abundance_percent": 1.07, "tests_on_radicals": {"with s-like spin": {"all_electron_a_in_HSE06_MHz": 288, "VASP's_error_percent": {"HSE06": 1, "r²SCAN": 9, "PBEsol": 5}}, "with pure p spin": {"all_electron_a_in_HSE06_MHz": 83.2, "VASP's_error_percent": {"HSE06": 5, "r²SCAN": 40, "PBEsol": 19}}, "VASP's_error_in_b_in_HSE06_percent": 3}}}, "about_the_shells": "No symmetry was imposed on the runs. The approximate point group has those of the crystal's operations that keep the nearby atoms within 0.07 Å (0.2 Å in a flexible network, if its bonds match), and the main spins and their couplings within 15%, in HSE06 or on a mesh if one was run. Spins and tensors are averaged over it, since the supercell and its k-point often have less symmetry than the defect. Where they split like nuclei by more than that, the group found is too low. A shell is the nuclei of one element that lie about as far from the defect's middle and whose principal values match within about 5% of the largest, by symmetry or by chance. Its values are their mean, and its place, neighbours and axis are those of one of them. Only the defect's own atoms, those with the most spin and the most strongly coupled are given, and none that lies nearly as close to the defect's image in the next cell. The values are for one frozen structure, whose spin can be gathered on fewer atoms than ESR finds. A real centre that hops or tunnels between like distortions shows their average, and one on another of the host's sites may differ.", "approximate_point_group": "C1", "shells": [{"nucleus": "³⁵Cl", "count": 1, "role": "the defect's own", "place_Å": "-0.77 0.43 0.65", "from_the_nearest_atom_with_the_most_spin_Å": 2.53, "neighbours": "3 Si at 2.03 to 2.53 Å and 1 F at 2.20 Å", "spin_on_each_atom": {"HSE06": 0.024, "DD-PBE0": 0.024, "r²SCAN": 0.023, "PBEsol": 0.023, "PBEsol on the mesh": 0.022}, "spin_in_its_sphere_in_HSE06": {"s": 0.002, "p": 0.008, "d": 0.005}, "isotropic_a_MHz": {"HSE06": 22.8, "DD-PBE0": 20.7, "r²SCAN": 21.0, "PBEsol": 15.2, "PBEsol on the mesh": 15.2}, "axial_b_MHz": {"HSE06": 2.5, "DD-PBE0": 2.46, "r²SCAN": 2.33, "PBEsol": 2.21, "PBEsol on the mesh": 2.48}, "principal_values_in_HSE06_MHz": [27.8, 20.8, 19.8], "axis_of_b_in_HSE06": "0.38 0.80 -0.46", "quadrupole_coupling_eQVzz/h_MHz": {"HSE06": 15.0, "DD-PBE0": 14.7, "r²SCAN": 14.5, "PBEsol": 13.6, "PBEsol on the mesh": 14.0}, "η_in_HSE06": 0.99}, {"nucleus": "¹⁹F", "count": 1, "role": "the defect's own", "place_Å": "0.77 -0.43 -0.65", "from_the_nearest_atom_with_the_most_spin_Å": 2.84, "neighbours": "1 Si at 1.77 Å", "spin_on_each_atom": {"HSE06": 0.004, "DD-PBE0": 0.004, "r²SCAN": 0.004, "PBEsol": 0.004, "PBEsol on the mesh": 0.003}, "isotropic_a_MHz": {"HSE06": -2.99, "DD-PBE0": -2.39, "r²SCAN": -2.13, "PBEsol": -1.66, "PBEsol on the mesh": -2.19}, "core's_part_of_a_in_HSE06_MHz": 0.15, "axial_b_MHz": {"HSE06": 1.27, "DD-PBE0": 1.23, "r²SCAN": 1.38, "PBEsol": 1.04, "PBEsol on the mesh": 0.34}, "principal_values_in_HSE06_MHz": [-4.41, -4.11, -0.45], "axis_of_b_in_HSE06": "-0.57 -0.23 0.79"}, {"nucleus": "²⁹Si", "count": 1, "role": "the one with the most spin in HSE06", "place_Å": "-0.55 -2.00 1.30", "neighbours": "3 C at 1.83 to 1.84 Å, 1 Cl at 2.53 Å and 2 Si at 2.64 Å", "spin_on_each_atom": {"HSE06": 0.317, "DD-PBE0": 0.296, "r²SCAN": 0.314, "PBEsol": 0.223, "PBEsol on the mesh": 0.243}, "spin_in_its_sphere_in_HSE06": {"s": 0.012, "p": 0.139, "d": 0.011}, "isotropic_a_MHz": {"HSE06": -90.5, "DD-PBE0": -78.2, "r²SCAN": -111, "PBEsol": -53.9, "PBEsol on the mesh": -65.4}, "axial_b_MHz": {"HSE06": -46.9, "DD-PBE0": -44.3, "r²SCAN": -45.3, "PBEsol": -34.5, "PBEsol on the mesh": -36.8}, "principal_values_in_HSE06_MHz": [-184, -43.6, -43.5], "axis_of_b_in_HSE06": "0.02 0.94 -0.35"}, {"nucleus": "²⁹Si", "count": 1, "place_Å": "0.98 -4.16 1.13", "from_the_nearest_atom_with_the_most_spin_Å": 2.65, "neighbours": "4 C at 1.85 to 1.88 Å", "spin_on_each_atom": {"HSE06": 0.051, "DD-PBE0": 0.049, "r²SCAN": 0.048, "PBEsol": 0.04, "PBEsol on the mesh": 0.043}, "spin_in_its_sphere_in_HSE06": {"s": 0.005, "p": 0.002, "d": 0.012}, "isotropic_a_MHz": {"HSE06": -43.7, "DD-PBE0": -42.9, "r²SCAN": -39.9, "PBEsol": -38.6, "PBEsol on the mesh": -33.0}, "axial_b_MHz": {"HSE06": -1.29, "DD-PBE0": -1.27, "r²SCAN": -1.26, "PBEsol": -1.13, "PBEsol on the mesh": -1.04}, "principal_values_in_HSE06_MHz": [-46.3, -42.6, -42.2], "axis_of_b_in_HSE06": "0.85 0.19 -0.49"}, {"nucleus": "¹³C", "count": 1, "place_Å": "-0.57 -1.46 3.06", "from_the_nearest_atom_with_the_most_spin_Å": 1.84, "neighbours": "4 Si at 1.84 to 1.89 Å", "spin_on_each_atom": {"HSE06": 0.03, "DD-PBE0": 0.029, "r²SCAN": 0.028, "PBEsol": 0.026, "PBEsol on the mesh": 0.029}, "spin_in_its_sphere_in_HSE06": {"s": 0.003, "p": 0.006}, "isotropic_a_MHz": {"HSE06": 22.6, "DD-PBE0": 21.5, "r²SCAN": 26.3, "PBEsol": 17.6, "PBEsol on the mesh": 16.9}, "core's_part_of_a_in_HSE06_MHz": -0.82, "axial_b_MHz": {"HSE06": 2.45, "DD-PBE0": 2.38, "r²SCAN": 2.53, "PBEsol": 2.04, "PBEsol on the mesh": 2.24}, "principal_values_in_HSE06_MHz": [27.5, 20.2, 20.0], "axis_of_b_in_HSE06": "0.20 0.95 0.23"}, {"nucleus": "¹³C", "count": 1, "place_Å": "-0.56 -3.24 5.53", "from_the_nearest_atom_with_the_most_spin_Å": 4.4, "neighbours": "4 Si at 1.88 to 1.90 Å", "spin_on_each_atom": {"HSE06": 0.017, "DD-PBE0": 0.016, "r²SCAN": 0.016, "PBEsol": 0.014, "PBEsol on the mesh": 0.015}, "spin_in_its_sphere_in_HSE06": {"s": 0.003, "p": 0.009}, "isotropic_a_MHz": {"PBEsol": 14.8, "PBEsol on the mesh": 21.4}, "core's_part_of_a_in_HSE06_MHz": -1.39, "axial_b_MHz": {"HSE06": 1.72, "DD-PBE0": 1.68, "r²SCAN": 1.71, "PBEsol": 1.43, "PBEsol on the mesh": 1.43}, "principal_values_in_HSE06_MHz": [23.5, 18.4, 18.3], "axis_of_b_in_HSE06": "0.01 -0.07 1.00"}, {"nucleus": "¹³C", "count": 1, "place_Å": "-3.63 -5.02 0.47", "from_the_nearest_atom_with_the_most_spin_Å": 4.39, "neighbours": "4 Si at 1.87 to 1.89 Å", "spin_on_each_atom": {"HSE06": 0.016, "DD-PBE0": 0.015, "r²SCAN": 0.015, "PBEsol": 0.014, "PBEsol on the mesh": 0.014}, "spin_in_its_sphere_in_HSE06": {"s": 0.003, "p": 0.008}, "isotropic_a_MHz": {"HSE06": 20.2, "DD-PBE0": 19.7, "r²SCAN": 20.4, "PBEsol": 17.7, "PBEsol on the mesh": 21.6}, "core's_part_of_a_in_HSE06_MHz": -1.19, "axial_b_MHz": {"HSE06": 1.58, "DD-PBE0": 1.55, "r²SCAN": 1.56, "PBEsol": 1.36, "PBEsol on the mesh": 1.27}, "principal_values_in_HSE06_MHz": [23.4, 18.7, 18.5], "axis_of_b_in_HSE06": "0.72 0.46 0.53"}, {"nucleus": "²⁹Si", "count": 1, "caution": "Some of these results are doubtful; see the notes after them.", "place_Å": "-2.09 -4.14 1.11", "from_the_nearest_atom_with_the_most_spin_Å": 2.64, "neighbours": "4 C at 1.88 to 1.90 Å and 1 Si at 2.64 Å", "spin_on_each_atom": {"HSE06": 0.056, "DD-PBE0": 0.053, "r²SCAN": 0.054, "PBEsol": 0.044, "PBEsol on the mesh": 0.05}, "spin_in_its_sphere_in_HSE06": {"p": 0.002, "d": 0.015}, "isotropic_a_MHz": {"HSE06": -1.02, "DD-PBE0": -0.5, "r²SCAN": 1.6, "PBEsol": -0.39, "PBEsol on the mesh": -10.8}, "axial_b_MHz": {"HSE06": -1.47, "DD-PBE0": -1.49, "r²SCAN": -1.37, "PBEsol": -1.4, "PBEsol on the mesh": -1.68}, "principal_values_in_HSE06_MHz": [-3.96, 0.72, 0.18], "axis_of_b_in_HSE06": "0.91 0.28 0.31", "notes_on_the_results": {"caution": ["Between the one k-point and the mesh, PBEsol differs by over a third in this shell's largest hyperfine coupling, so every method is rough there."]}}], "agreement_between_methods": {"about": "Each is against HSE06. The overlap is 1 − Σ|s − s′|/Σ(|s| + |s′|) over all atoms, and is 1 where their spins are the same. The counts and the mean are over the shells above that have a principal value of 5 MHz or more in HSE06, and the mean is of the changes' sizes, in the principal value whose axis lies nearest to that of HSE06's largest.", "DD-PBE0": {"overlap_of_the_atoms'_spins": 0.96, "shells_with_the_same_sign_of_a": "6 of 6", "same_strongest_shell": true, "mean_change_in_the_largest_principal_value_percent": 5}, "r²SCAN": {"overlap_of_the_atoms'_spins": 0.97, "shells_with_the_same_sign_of_a": "6 of 6", "same_strongest_shell": true, "mean_change_in_the_largest_principal_value_percent": 7}, "PBEsol": {"overlap_of_the_atoms'_spins": 0.83, "shells_with_the_same_sign_of_a": "6 of 6", "same_strongest_shell": true, "mean_change_in_the_largest_principal_value_percent": 22}}, "host_crystal": {"space_group": "P6_3mc", "primitive_cell_Å": ["3.0779 0.0000 0.0000", "-1.5390 2.6655 0.0000", "0.0000 0.0000 10.0772"], "supercell_matrix": [[0, 4, 0], [2, -1, -1], [-5, -2, 0]], "nearest_image_Å": 12.3}, "run_times": ["a rough start in PBEsol or PBEsol+U, an HSE06 relaxation, and the couplings in HSE06 and then in the three other methods, and in PBEsol on a mesh, in VASP (161 atoms): 2,854 s on 16 vCPUs (Intel Xeon)."]}